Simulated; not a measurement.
{"formula": "Rh2AuIn", "space_group": "Fm-3m", "property": "orbital make-up of the electronic states", "method": {"name": "r²SCAN, with Löwdin's projections of the states", "program": "our DFT code", "known_error": "In our tests on 61 crystals, our DFT code and VASP agreed within 0.05 eV on a centre and 1 point on a share nine times in ten, but another choice of orbitals often changes a share by 10 to 60% of itself, and typically moves a centre by 0.1 eV, or by 0.3 for an early metal's d and 0.7 for a metal's p."}, "notes": ["Our DFT code projects the states on free atoms' orbitals, made orthogonal by Löwdin's method, and our own script averages over energy, so counts and shares are approximate.", "A shell's centre is the mean energy of the middle 80% of its filled states, over all its element's atoms, and its marks are the means around their 10% and 90% points. Its count includes its share of the bonds, so a formally empty shell has one too.", "Energies are from the Fermi level, and states are counted down to −12 eV, or −17 for In 5s and In 5p. A shell may have gaps between its marks, so its centre is a mean and needn't be a level. Weight in a distant band can pull a mark far out, and the centre too.", "Densities of states are of both spins, and are converged to about 5%, except beside narrow peaks and in dips. Those at the Fermi level are averaged over about 0.1 eV, so beside a steep edge they take in its tail.", "The rest of the states lies in shells that aren't named, such as most elements' outer s, or in no orbital, as between the atoms. Most metals' empty p shells aren't projected on, so their neighbours' counts and shares take in part of that weight.", "These states are calculated without spin–orbit coupling, which would split Au 5d and In 5p.", "The remaining notes are on the crystal's structure and ground state.", "The magnetic orders were compared without spin–orbit coupling, which is strong on Rh, and can change which is lowest."], "caution": "The crystal's structure or ground state is in some doubt; see the notes after the results.", "structure": {"cell": {"a": 6.363}, "sites": [["Rh", "8c", 0.25, 0.25, 0.25], ["Au", "4a", 0, 0, 0], ["In", "4b", 0.5, 0.5, 0.5]], "relaxed_in": "r²SCAN", "starting_structure": "a calculated one from the Alexandria database"}, "values": {"filled_shells": {"Rh 4d": {"electrons_per_atom": 8.5, "centre_eV": -1.85, "lower_mark_eV": -4.7, "upper_mark_eV": -0.4}, "Au 5d": {"electrons_per_atom": 9.6, "centre_eV": -4.32, "lower_mark_eV": -5.4, "upper_mark_eV": -1.4}, "In 5s": {"electrons_per_atom": 1.2, "centre_eV": -6.09, "lower_mark_eV": -8.0, "upper_mark_eV": -2.0}, "In 5p": {"electrons_per_atom": 2.1, "centre_eV": -3.59, "lower_mark_eV": -6.2, "upper_mark_eV": -1.1}}, "states_at_the_fermi_level_per_eV_per_atom": 1.02, "mean_states_per_eV_per_atom_in_ranges_from_the_fermi_level": {"−1.5 to 0 eV": 1.52, "−0.3 to 0 eV": 1.4, "0 to 0.3 eV": 0.64, "0 to 1.5 eV": 0.39}, "shares_at_the_fermi_level_percent": {"Rh 4d": 80, "Au 5d": 13, "In 5p": 3, "In 5s": 1, "the rest": 3}, "states_at_the_fermi_level_per_eV_per_atom_of_its_element": {"Rh 4d": 1.65, "Au 5d": 0.52, "In 5s": 0.033, "In 5p": 0.13}}, "ground_state": {"method": "r²SCAN", "program": "our DFT code", "energy_above_hull_meV_per_atom": 101, "magnetic_order": "ferromagnetic"}, "notes_on_the_results": {"notes": ["Within 1.5 eV of the Fermi level the density of states, per eV and atom and averaged over about 0.1 eV, is highest (2.36) at −1.25 eV. It stays above half of that from −2.18 to −0.88 eV, which reaches beyond those 1.5 eV. Within 1.5 eV of the Fermi level it is lowest (0.19) at +0.55 eV.", "The remaining notes are on the crystal's structure and ground state.", "DFT often gives a metal weak moments that the real one lacks, so this one's may not be real."]}, "run_times": {"this_property": ["Our DFT code, r²SCAN single point with density of states (4 atoms, 10×10×10 k-mesh, 18×18×18 k-mesh for the density of states, spin-polarised): 28 s on 4 vCPUs (Intel Xeon)."]}}